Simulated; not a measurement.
{"formula": "MgFe6Ge4", "space_group": "R-3m", "property": "orbital make-up of the electronic states", "method": {"name": "r²SCAN, with Löwdin's projections of the states", "program": "our DFT code", "known_error": "In our tests on 61 crystals, our DFT code and VASP agreed within 0.05 eV on a centre and 1 point on a share nine times in ten, but another choice of orbitals often changes a share by 10 to 60% of itself, and typically moves a centre by 0.1 eV, or by 0.3 for an early metal's d and 0.7 for a metal's p."}, "notes": ["Our DFT code projects the states on free atoms' orbitals, made orthogonal by Löwdin's method, and our own script averages over energy, so counts and shares are approximate.", "A shell's centre is the mean energy of the middle 80% of its filled states, over all its element's atoms, and its marks are the means around their 10% and 90% points. Its count includes its share of the bonds, so a formally empty shell has one too.", "Energies are from the Fermi level, and states are counted down to −12 eV, or −17 for Ge 4s and Ge 4p. A shell may have gaps between its marks, so its centre is a mean and needn't be a level. Weight in a distant band can pull a mark far out, and the centre too.", "Densities of states are of both spins, and are converged to about 5%, except beside narrow peaks and in dips. Those at the Fermi level are averaged over about 0.1 eV, so beside a steep edge they take in its tail.", "The rest of the states lies in shells that aren't named, such as most elements' outer s, or in no orbital, as between the atoms. Most metals' empty p shells aren't projected on, so their neighbours' counts and shares take in part of that weight.", "The remaining notes are on the crystal's structure and ground state.", "r²SCAN puts the magnetic metals Cr, Fe and Co too low in energy beside many of their compounds, so one that has been made can seem unstable, most of all where that element is among its competing phases.", "r²SCAN can give a metal moments that are too large, or that the real one lacks, and can choose the wrong order."], "structure": {"cell": {"a": 5.091, "c": 19.932}, "sites": [["Mg", "3a", 0, 0, 0], ["Fe", "18h", 0.1625, 0.8375, 0.4361], ["Ge", "6c", 0, 0, 0.1306], ["Ge", "6c", 0, 0, 0.333]], "relaxed_in": "r²SCAN", "starting_structure": "a calculated one from the Open Quantum Materials Database"}, "values": {"filled_shells": {"Fe 3d": {"electrons_per_atom": 6.8, "centre_eV": -2.99, "lower_mark_eV": -5.0, "upper_mark_eV": -1.0}, "Ge 4s": {"electrons_per_atom": 1.5, "centre_eV": -9.68, "lower_mark_eV": -11.8, "upper_mark_eV": -4.2}, "Ge 4p": {"electrons_per_atom": 3.4, "centre_eV": -4.24, "lower_mark_eV": -7.5, "upper_mark_eV": -1.3}}, "states_at_the_fermi_level_per_eV_per_atom": 0.35, "mean_states_per_eV_per_atom_in_ranges_from_the_fermi_level": {"−1.5 to 0 eV": 0.55, "−0.3 to 0 eV": 0.34, "0 to 0.3 eV": 0.43, "0 to 1.5 eV": 0.82}, "shares_at_the_fermi_level_percent": {"Fe 3d": 68, "Ge 4p": 20, "Ge 4s": 5, "the rest": 7}, "states_at_the_fermi_level_per_eV_per_atom_of_its_element": {"Fe 3d": 0.44, "Ge 4s": 0.044, "Ge 4p": 0.19}}, "ground_state": {"method": "r²SCAN", "program": "our DFT code", "energy_above_hull_meV_per_atom": 50, "magnetic_order": "antiferromagnetic"}, "notes_on_the_results": {"notes": ["Within 1.5 eV of the Fermi level the density of states, per eV and atom and averaged over about 0.1 eV, is highest (1.41) at +1.35 eV. Within 1.5 eV of the Fermi level it is lowest (0.28) at −0.20 eV."]}, "run_times": {"this_property": ["Our DFT code, r²SCAN single point with density of states (22 atoms, 8×8×8 k-mesh, 15×15×15 k-mesh for the density of states, spin-polarised): 8.5 min on 16 vCPUs (AMD EPYC)."]}}